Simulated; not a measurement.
{"formula": "CaAgBr4", "space_group": "P2_1/c", "property": "effective masses", "method": {"name": "r²SCAN+rVV10 without spin–orbit coupling or phonons, as the bare bands' conductivity masses, averaged over each edge's carriers at 300 K", "program": "The DFT code and BoltzTraP2 26.3.1"}, "notes": ["The layers lie in the ab plane.", "A carrier's mass is the harmonic mean over directions.", "The distance to the next band is the least at one k-point, among the states within 0.1 eV of the edge.", "The moments are held in their order, which a real crystal may have lost at 300 K. Another order, even of nearly the same energy, can halve or double a heavy mass.", "The remaining notes are on the crystal's structure and ground state.", "Without a U, the gap in r²SCAN+rVV10 of a compound with moments on an open d shell can be several times too narrow.", "r²SCAN+rVV10 can choose the wrong magnetic order, or give one to a crystal that really has none."], "caution": "Some of these results are doubtful; see the notes after them.", "values": {"electron_mass_mₑ": 26, "electron_masses_by_direction_mₑ": {"along b": 18, "at 27° from the normal to the bc plane": 30, "at 2° from [10−1]": 34}, "electron_mass_within_layers_mₑ": 23, "electron_density_of_states_mass_mₑ": 18, "effective_density_of_conduction_states_at_300_K_per_cm3": 1.9e+21, "distance_to_the_next_conduction_band_of_its_spin_eV": 0.0, "hole_mass_mₑ": 5.6, "hole_masses_by_direction_mₑ": {"along b": 2.7, "at 7° from [101]": 8.8, "at 25° from a": 18}, "hole_mass_within_layers_mₑ": 4.6, "hole_density_of_states_mass_mₑ": 5.0, "effective_density_of_valence_states_at_300_K_per_cm3": 2.8e+20, "distance_to_the_next_valence_band_of_its_spin_eV": 0.0}, "structure": {"cell": {"a": 6.856, "b": 4.182, "c": 12.723, "beta": 102.39}, "sites": [["Ag", "2a", 0, 0, 0], ["Ca", "2d", 0.5, 0, 0.5], ["Br", "4e", 0.1069, 0.0809, 0.3719], ["Br", "4e", 0.3658, 0.4986, 0.626]], "relaxed_in": "r²SCAN+rVV10", "starting_structure": "a calculated one from the Alexandria database"}, "ground_state": {"method": "r²SCAN+rVV10", "program": "dft", "energy_above_hull_meV_per_atom": 33, "magnetic_order": "antiferromagnetic"}, "notes_on_the_results": {"notes": ["The gap of these bands, 0.44 eV, is well under HSE06's, 1.19, so their edges may be other states than the real ones, or have other shapes.", "The magnetic cell is twice as large as the crystal's primitive cell. That folds the bands, so the next band can be the same one, brought from another wavevector."], "on_the_method": {"known_error": "We have no test on magnets or on bands as narrow as its electrons' and holes', whose masses depend strongly on the functional, and whose real carriers often hop as small polarons."}}, "run_times": {"this_property": ["r²SCAN+rVV10 single point with band energies, 8 runs (24 atoms, 60 k-points, spin-polarised): from 33 s (bands at 1 k-point) to 4.5 min (bands at 160 k-points) on 16 vCPUs (Intel Xeon), summing to 20 min.", "BoltzTraP2, band interpolation and Boltzmann transport (24 atoms, 16 bands, 206 irreducible k-points): 4 s on 4 vCPUs (AMD EPYC).", "Together these used 5.4 vCPU-hours."]}}